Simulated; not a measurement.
{"formula": "Ca3InBi2N", "space_group": "Immm", "property": "electric field gradients and quadrupole couplings", "method": {"name": "r²SCAN+rVV10", "program": "dft", "known_error": "In our tests on 74 crystals, 83 quadrupole couplings of various elements lay typically 10% from the measured ones, and within 25% four times in five, though small ones can be far off."}, "notes": ["The gradients are for atoms at rest. Vzz is the tensor's principal value of largest size. A coupling is the size of eQVzz/h, for the isotope's tabulated quadrupole moment Q (Stone, IAEA, INDC(NDS)-0833, 2021, and for Bi arXiv:2503.19488). A site's number counts its element's sites in the structure's order. The gradients are calculated with harder PAW data than usual, which can change the gradients at elements other than Bi by about a tenth.", "Spin–orbit coupling is left out, which can move the gradients at and beside In and Bi. In our tests it moved some heavy elements' by next to nothing, and Bi's in Bi₂Se₃ by over half."], "caution": "Some of these results are doubtful; see the notes after them.", "structure": {"cell": {"a": 4.662, "b": 4.759, "c": 16.047}, "sites": [["Ca", "2a", 0, 0, 0], ["Ca", "4j", 0.5, 0, 0.3469], ["In", "2c", 0.5, 0.5, 0], ["Bi", "4j", 0.5, 0, 0.1421], ["N", "2d", 0.5, 0, 0.5]], "relaxed_in": "r²SCAN+rVV10", "starting_structure": "a calculated one from the Alexandria database"}, "values": {"sites": {"Ca1": {"Vzz_1e21_V_per_m2": -8.32, "asymmetry": 0.11, "isotope": "43Ca", "quadrupole_coupling_size_MHz": 8.21, "highest_NQR_line_MHz": 1.76}, "Ca2": {"Vzz_1e21_V_per_m2": -3.29, "asymmetry": 0.15, "isotope": "43Ca", "quadrupole_coupling_size_MHz": 3.25, "highest_NQR_line_MHz": 0.694}, "In": {"Vzz_1e21_V_per_m2": -9.68, "asymmetry": 0.01, "isotope": "115In", "quadrupole_coupling_size_MHz": 181, "highest_NQR_line_MHz": 30.1}, "Bi": {"Vzz_1e21_V_per_m2": -42.4, "asymmetry": 0.45, "Vzz_axis": "along a", "isotope": "209Bi", "quadrupole_coupling_size_MHz": 432, "highest_NQR_line_MHz": 70.9}, "N": {"Vzz_1e21_V_per_m2": 8.41, "asymmetry": 0.26, "isotope": "14N", "quadrupole_coupling_size_MHz": 4.16, "highest_NQR_line_MHz": 3.39}}}, "ground_state": {"method": "r²SCAN+rVV10", "program": "dft", "energy_above_hull_meV_per_atom": 39, "magnetic_order": "none"}, "notes_on_the_results": {"notes": ["By Löwdin's projections, Bi's p orbital along the axis of Vzz holds 1.45 electrons, and the two across it 1.26 each on average. These counts move charge from anions to cations, so they compare only between sites with like neighbours, and to about 0.03 electron. In our tests an imbalance of under 0.2 electron followed the gradient poorly.", "At Ca1, Ca2, In and N, a coarser mesh of k-points may change the gradient by up to a quarter, or by 0.04 × 10²¹ V/m² where it is small."]}, "run_times": {"this_property": ["r²SCAN+rVV10 single point with electric field gradients, 2 runs (7 atoms, 800 eV cutoff): 30 s (1,125 k-points) and 48 s (2,352 k-points) on 16 vCPUs (AMD EPYC).", "r²SCAN+rVV10 single point (7 atoms, 512 k-points): 41 s on 4 vCPUs (AMD EPYC).", "Together these used 24 vCPU-minutes."]}}